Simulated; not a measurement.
{"formula": "VMn4Ga", "space_group": "C2/m", "property": "Bader charges", "method": {"name": "r²SCAN, with Bader's analysis of the density", "program": "our DFT code", "known_error": "In our tests on over 100 crystals, our DFT code's and VASP's mean charges of an element differed by 0.01 e in the median, and by about 0.3 e at most, in perchlorates, where our DFT code's match a calculation with all the electrons."}, "notes": ["A Bader charge is not an oxidation state: in a salt it's usually smaller, and in an alloy it also counts how the atoms share the space.", "Our own script averages the atoms' charges, and gives any maximum of the density on a bond between two like atoms of a non-metal or metalloid to those atoms.", "Electrons between the atoms, as in an electride, count as an atom's unless the density has a maximum there.", "The remaining notes are on the crystal's structure and ground state.", "r²SCAN can give a metal moments that are too large, or that the real one lacks, and can choose the wrong order.", "r²SCAN's large moments on Mn made several metals' volumes over 5% too large in our tests."], "values": {"mean_charges_e": {"V": 0.54, "Mn": 0.02, "Ga": -0.6}, "mean_basin_volumes_Å3": {"V": 12.5, "Mn": 14.1, "Ga": 17.0}}, "structure": {"cell": {"a": 9.648, "b": 3.134, "c": 5.981, "beta": 108.17}, "sites": [["V", "2a", 0, 0, 0], ["Mn", "4i", 0.3335, 0, 0.6717], ["Mn", "4i", 0.3319, 0, 0.1615], ["Ga", "2c", 0, 0, 0.5]], "relaxed_in": "r²SCAN", "starting_structure": "a calculated one from the Alexandria database"}, "ground_state": {"method": "r²SCAN", "program": "our DFT code", "energy_above_hull_meV_per_atom": 17, "magnetic_order": "antiferromagnetic"}, "run_times": {"this_property": ["Our DFT code, r²SCAN single point with Bader charges (12 atoms, 540 k-points, spin-polarised): 62 s on 16 vCPUs (AMD EPYC)."]}}